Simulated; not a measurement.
{"formula": "LaPd4Au", "space_group": "F-43m", "property": "Bader charges", "method": {"name": "r²SCAN, with Bader's analysis of the density", "program": "our DFT code", "known_error": "In our tests on over 100 crystals, our DFT code's and VASP's mean charges of an element differed by 0.01 e in the median, and by about 0.3 e at most, in perchlorates, where our DFT code's match a calculation with all the electrons."}, "notes": ["A Bader charge is not an oxidation state: in a salt it's usually smaller, and in an alloy it also counts how the atoms share the space.", "Our own script averages the atoms' charges, and gives any maximum of the density on a bond between two like atoms of a non-metal or metalloid to those atoms.", "Electrons between the atoms, as in an electride, count as an atom's unless the density has a maximum there.", "The values leave out spin–orbit coupling."], "values": {"mean_charges_e": {"La": 1.65, "Pd": -0.3, "Au": -0.46}, "mean_basin_volumes_Å3": {"La": 19.1, "Pd": 17.1, "Au": 22.3}}, "structure": {"cell": {"a": 7.601}, "sites": [["La", "4a", 0, 0, 0], ["Pd", "16e", 0.6244, 0.6244, 0.6244], ["Au", "4c", 0.25, 0.25, 0.25]], "relaxed_in": "r²SCAN", "starting_structure": "a calculated one from the Open Quantum Materials Database"}, "ground_state": {"method": "r²SCAN", "program": "our DFT code", "energy_above_hull_meV_per_atom": 28, "magnetic_order": "none"}, "notes_on_the_results": {"notes": ["The remaining notes are on the crystal's structure and ground state.", "The crystal lies 28 meV per atom above another structure of this formula, one built by analogy with a form of LaNi₄Pt, in space group Cmmm."]}, "run_times": {"this_property": ["Our DFT code, r²SCAN single point with Bader charges (6 atoms, 9×9×9 k-mesh): 21 s on 4 vCPUs (Intel Xeon)."]}}